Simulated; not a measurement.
{"formula": "Y2CuAl3", "space_group": "P6_3/mmc", "property": "plasma frequency and Fermi velocity", "method": {"name": "r²SCAN", "program": "The DFT code and BoltzTraP2 26.3.1", "known_error": "In our tests on 28 metals, its plasma frequencies missed the measured ones by 13% in the median and were mostly too high, most of all in the magnets Fe and FeSn, at 1.7 and 2.6 times the measured."}, "notes": ["BoltzTraP2 interpolated the bands from 1188 irreducible k-points. The sums over the Fermi surface are at 300 K, without spin–orbit coupling. The plasma frequency is Drude's, unscreened. All electrons are taken to have one mean free path λ, which isn't calculated. Correlations that make electrons heavier are left out."], "structure": {"cell": {"a": 5.542, "c": 8.671}, "sites": [["Y", "4f", "1/3", "2/3", 0.0684], ["Cu", "2a", 0, 0, 0], ["Al", "6h", 0.8332, 0.6664, 0.25]], "relaxed_in": "r²SCAN", "starting_structure": "a calculated one from the Alexandria database"}, "values": {"plasma_frequency_eV": 3.79, "rms_fermi_velocity_1e5_m_per_s": 4.62, "resistivity_times_mean_free_path_1e-16_ohm_m2": 16.9, "lowest_plasma_frequency_eV": 3.77, "highest_plasma_frequency_eV": 3.83, "resistivity_times_mean_free_path_along_best_axis_1e-16_ohm_m2": 15.4, "resistivity_times_mean_free_path_along_worst_axis_1e-16_ohm_m2": 17.9}, "ground_state": {"method": "r²SCAN", "program": "dft", "energy_above_hull_meV_per_atom": 33, "magnetic_order": "none"}, "notes_on_the_results": {"notes": ["The plasma frequency is 3.77 eV in the ab plane and 3.83 along c, with a root mean square of 3.79. On their own k-mesh, these sums have 0.49 states per eV and atom at the Fermi level.", "The resistivity times λ is 17.9 × 10⁻¹⁶ Ω m² in the ab plane and 15.4 along c, with a harmonic mean of 16.9."]}, "run_times": {"this_property": ["r²SCAN single point with band energies (12 atoms, 245 k-points, bands at 48 k-points): 24 s on 4 vCPUs (Intel Xeon).", "r²SCAN single point with band energies, 8 runs (12 atoms, 245 k-points): from 5 s (bands at 95 k-points) to 63 s (bands at 1,188 k-points) on 16 vCPUs, summing to 2.2 min.", "BoltzTraP2, band interpolation and Boltzmann transport, 5 runs (12 atoms, 7 bands): from 4 s (95 irreducible k-points) to 16 s (1,188 irreducible k-points) on 4 vCPUs (AMD EPYC), summing to 38 s.", "Together these used 40 vCPU-minutes."]}}